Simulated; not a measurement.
{"formula": "ScInSnF6", "space_group": "P3m1", "property": "refractive index and optical absorption", "method": {"name": "r²SCAN+rVV10 by independent particles, moved to HSE06's gap, without excitons, local fields, phonons or spin–orbit coupling", "program": "dft", "known_error": "In our tests on 54 crystals with direct gaps over 1.2 eV, it missed the refractive index measured below the gap by 3% on average, while Abbe numbers were about a quarter too high, and absorption near the edge was often only half the measured."}, "notes": ["Local fields would lower the index and the absorption most for light polarised perpendicular to its layers. In our tests on four layered semiconductors, that index less the one within the layers was 0.2 to 0.6 too high, so a large birefringence may be half the real one, and a small one many times too small or of the wrong sign.", "The onsets rest on HSE06's gap, which is too narrow in such halides, and leave out excitons, which lower a real edge and so take back part of that error. In our tests on five, that gap lay from 1.5 eV under the measured edge of absorption to 0.3 above it.", "The remaining notes are on the crystal's structure and ground state.", "The gap of a halide in r²SCAN+rVV10 is typically 25 to 35% too narrow, by our tests.", "With spin–orbit coupling a gap in r²SCAN+rVV10 is usually too narrow, so it needn't be nearer the real one than the gap without."], "caution": "Some of these results are doubtful; see the notes after them.", "structure": {"cell": {"a": 5.982, "c": 4.807}, "sites": [["Sc", "1a", 0, 0, 0], ["In", "1b", "1/3", "2/3", 0.4443], ["Sn", "1c", "2/3", "1/3", 0.9313], ["F", "3d", 0.1602, 0.8398, 0.7777], ["F", "3d", 0.8257, 0.1743, 0.2154]], "relaxed_in": "r²SCAN+rVV10", "starting_structure": "a calculated one from the Alexandria database"}, "values": {"refractive_index_at_long_wavelengths": 1.79, "electronic_permittivity": 3.2, "refractive_index_at_589_nm": 1.84, "refractive_index_at_589_nm_by_polarisation": {"across c": 1.86, "along c": 1.79}, "birefringence_at_long_wavelengths": 0.064, "birefringence_at_589_nm": 0.073, "abbe_number": 20, "onset_of_direct_absorption_at_1_per_μm_eV": 4.24, "onset_above_band_gap_eV": 0.19, "onset_of_direct_absorption_at_10_per_μm_eV": 4.35, "direct_absorption_at_589_nm_per_μm": 0, "efficiency_of_an_ideal_solar_cell_0.5_μm_thick_by_direct_absorption_percent": 0.0}, "ground_state": {"method": "r²SCAN+rVV10", "program": "dft", "energy_above_hull_meV_per_atom": 104, "magnetic_order": "none"}, "notes_on_the_results": {"notes": ["Every transition is moved up by 0.64 eV, which makes the least direct gap 4.24 eV, as in HSE06. The band gap in HSE06 is 4.06 eV, and without phonons nothing is absorbed between the two.", "The transition across r²SCAN+rVV10's least direct gap, at K, is allowed: its Kane energy 2|p|²/m is 1.16 eV, as a mean over polarisations (1.7 across c and 0.00 along c).", "The polarisations' onsets lie close together: their spread, from where one reaches 1 per μm to where all do, is 0.08 eV.", "Up to 11 eV, the mean ε₂, smoothed by 0.1 eV, has peaks of 2.2 at 5.4 eV, 3.1 at 6.0 eV, 5.8 at 6.7 eV and 3.3 at 9.1 eV.", "Spin–orbit coupling, which is left out, narrows the least direct gap by 0.09 eV, and may move the onsets by as much.", "The remaining notes are on the crystal's structure and ground state.", "The crystal's relaxation began in space group P3 with 9 atoms in the primitive cell, and ended within 0.03 Å of the higher symmetry of space group P3m1."]}, "run_times": {"this_property": ["HSE06 single point with band energies (9 atoms, 4×4×4 k-mesh, bands at 3 k-points): 26 s on 16 vCPUs (AMD EPYC).", "r²SCAN+rVV10 single point with independent-particle optics, 2 runs (9 atoms, 150 k-points): 24 s (1 k-point for the optics, 23 empty bands) and 11 min (36 empty bands, k·p interpolation between the k-points) on 4 vCPUs (AMD EPYC).", "Together these used 54 vCPU-minutes."]}}